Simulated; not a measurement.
{"subject": "Segregation of Pd to the coincidence interface of Cu(111) with N-terminated WC-type TaN(0001)", "series": ["Guests at the coincidence interface of Cu(111) with N-terminated WC-type TaN(0001), in which the guest changes", "Pd at the interfaces of Cu (fcc), in which the other material or the faces that meet changes"], "method": "Plane-wave PAW r²SCAN, at a cutoff of 510 eV, with no spin–orbit coupling, zero-point energy or entropy. The periodic cell has 147 sites and one guest for every 0.66 nm² of the interface, 8.8 Å from its images. Its size is fixed, and its second interface, whose atoms are held, is 14.0 Å away across the Cu. The learned potential PET-MAD proposed forms at the interface from 19 starts. r²SCAN relaxed 4 of those forms, mostly the likeliest to be lowest. The perfect crystal, in a cell of 108 sites, was searched likewise. The starts had the guest both on sites and in holes, and an atom that it replaces goes to the perfect crystal. A guest beside a vacancy wasn't tried, and a large one may lie lower there. Nor was it tried on the sites of the TaN or inside that, where it may lie lower. Relaxations ran to 0.015 eV/Å, looser than the program's default, on 6 k-points with a Gaussian smearing of 0.25 eV. Each energy is a single point on 35 k-points, at a smearing of 0.15 eV, with a search for lower electronic states, extrapolated to no smearing. In those the program solves a few k-points and interpolates to the rest, which isn't its default, and the search's trials take a coarser mesh. The other cells' meshes are about as dense. The other methods are such single points on r²SCAN's lowest structures, scaled to their own volume of Cu: PBEsol (480 eV, lengths × 0.9964) and RPBE (480 eV, lengths × 1.0269). Neighbours are an element's atoms up to 1.25 times as far as its nearest. A segregation energy is a form's energy less that of the guest's lowest form in the perfect crystal, so a negative one means that the interface binds it. Whether the guest would dissolve or precipitate isn't tested.", "known_errors": "In our tests on 6 cases at interfaces, twice the area moved the lowest segregation energy by 0.04 eV on average (8% of the mean size, and at most 0.11 eV), and the change in the work of separation by 0.07 eV on average (8% of the mean size, and at most 0.18 eV). Harder searches on other potentials found a form over 0.05 eV lower, in the bulk or at the interface, in none of 20 random cases, and on the faces in 4 of 20. None of those tests had a compound wire or SiO2. ", "lab_check": "Too few measurements could be compared to pass or fail our segregation energies at interfaces. Against the only one, a loosely measured enthalpy at Al's interface with Al₂O₃, r²SCAN bound the guest too weakly, by 57% of the measured size.", "clean_interface": {"method": "r²SCAN", "surface_cells_of_wire_and_partner": [4, 3], "angle_between_their_shortest_lattice_vectors_deg": 30.0, "wire_strain_percent": 0, "partner_principal_strains_percent": [-0.6, -0.6], "wire_thickness_A": 14.0, "partner_thickness_A": 9.9, "wire_atoms_in_a_full_layer": 12, "wire_atoms_added_at_the_interface": 0, "wires_outer_layers": [{"atoms": 12, "spacing_from_the_partners_first_layer_A": 1.65}], "pairs_across_the_interface": {"Cu-N": {"shortest_A": 1.88, "within_2.44_A": {"pairs_per_nm2": 31.6, "mean_A": 2.1}}, "Cu-Ta": {"shortest_A": 2.92, "within_3.62_A": {"pairs_per_nm2": 40.6, "mean_A": 3.34}}}, "work_of_parting_one_layer_within_the_wire_J_m2": 3.32, "found_by": "learned potentials' searches over translations and the number of the wire's atoms, with the lowest forms relaxed in r²SCAN. The orientation and termination were chosen, and the interface was kept sharp."}, "in_the_perfect_crystal": [{"form": "in place of Cu", "r²SCAN": {"site_without_the_guest": {"neighbours": "12 Cu at a mean 2.53 Å", "Voronoi_volume_A3": 11.4}, "guest_to_neighbours_A": {"Cu": [2.57, 2.57, 2.57, 2.57, 2.57, 2.57, 2.57, 2.57, 2.57, 2.57, 2.57, 2.57]}, "guest_Voronoi_volume_A3": 12.0, "largest_move_of_the_host_A": 0.04, "guest_Bader_charge_e": -0.41}}], "at_the_interface": [{"form": "in place of Cu, 2.8 Å from the plane (the roomiest site)", "such_places_per_nm2": 4.52, "r²SCAN": {"site_without_the_guest": {"neighbours": "12 Cu at a mean 2.54 Å", "Voronoi_volume_A3": 11.5}, "guest_to_neighbours_A": {"Cu": [2.56, 2.56, 2.56, 2.57, 2.58, 2.58, 2.58, 2.58, 2.58, 2.61, 2.61, 2.61]}, "guest_Voronoi_volume_A3": 12.1, "largest_move_of_the_host_A": 0.06, "guest_Bader_charge_e": -0.4, "segregation_energy_eV": -0.02}}, {"form": "in place of Cu, 2.9 Å from the plane", "such_places_per_nm2": 13.55, "r²SCAN": {"site_without_the_guest": {"neighbours": "12 Cu at a mean 2.53 Å", "Voronoi_volume_A3": 11.4}, "guest_to_neighbours_A": {"Cu": [2.48, 2.53, 2.54, 2.56, 2.56, 2.56, 2.57, 2.58, 2.59, 2.6, 2.6, 2.64]}, "guest_Voronoi_volume_A3": 12.0, "largest_move_of_the_host_A": 0.06, "guest_Bader_charge_e": -0.41, "segregation_energy_eV": 0.08}}, {"form": "in place of Cu, 0.8 Å from the plane", "such_places_per_nm2": 13.55, "r²SCAN": {"site_without_the_guest": {"neighbours": "2 N at a mean 2.13 Å, 9 Cu at a mean 2.54 Å and 3 Ta at a mean 3.39 Å", "Voronoi_volume_A3": 10.9}, "guest_to_neighbours_A": {"N": [2.23, 2.25], "Cu": [2.51, 2.54, 2.55, 2.56, 2.57, 2.57, 2.58, 2.59, 2.62], "Ta": [2.99, 3.71, 3.73]}, "guest_Voronoi_volume_A3": 11.5, "largest_move_of_the_host_A": 0.1, "guest_Bader_charge_e": -0.05, "segregation_energy_eV": 0.49}}, {"form": "in place of Cu, 1.0 Å from the plane (the tightest site)", "such_places_per_nm2": 4.52, "r²SCAN": {"site_without_the_guest": {"neighbours": "1 N at a mean 1.88 Å and 9 Cu at a mean 2.50 Å", "Voronoi_volume_A3": 10.5}, "guest_to_neighbours_A": {"N": [1.99], "Cu": [2.47, 2.47, 2.47, 2.54, 2.54, 2.54, 2.62, 2.62, 2.62]}, "guest_Voronoi_volume_A3": 11.3, "largest_move_of_the_host_A": 0.11, "guest_Bader_charge_e": -0.17, "segregation_energy_eV": 0.56}}], "lowest_form": {"segregation_energy_eV": {"r²SCAN": -0.02, "PBEsol": -0.03, "RPBE": -0.05}, "agreement": "In r²SCAN, PBEsol and RPBE the value is within 0.05 eV of zero."}, "cohesion": {"method": "The cell is parted between its two materials by 13 Å of vacuum, with a dipole correction, and relaxed. The change in the work of separation is the guest's energy on the faces less that in its lowest form at the interface (Rice and Wang's measure), so a positive one strengthens it and a negative one embrittles it. This is ideal brittle parting, with no plasticity, and it matters only as far as the guest gathers there. r²SCAN relaxed 6 of the potential's forms on the faces. The two materials stay joined at the cell's second interface.", "lab_check": "This sort missed its lab check, of the sign of a guest's effect on adhesion. With the guest in the lowest form that counted on either face, r²SCAN (in some cases r²SCAN+rVV10) had the right sign in 12 of 13 cases where it lowers a measured adhesion, and in 6 of 11 where it raises one (3 of 11 before we found values on oxides' faces unsound, and stopped counting them). With the guest kept on the wire's face those were 9 of 13 and 9 of 11. Most of the measurements are loose, and a bare face can be far more reactive than a real one.", "doubts": ["Some of these results are doubtful; see the notes after them."], "with_the_guest_on_the_face_of_the_wire": {"form": "in place of Cu, in the outermost plane of the face of Cu", "r²SCAN": {"site_without_the_guest": {"neighbours": "9 Cu at a mean 2.52 Å"}, "guest_to_neighbours_A": {"Cu": [2.57, 2.57, 2.57, 2.57, 2.57, 2.57, 2.59, 2.6, 2.6]}, "largest_move_of_the_host_A": 0.05, "guest_Bader_charge_e": -0.39, "change_in_work_function_eV": 0.01, "segregation_energy_eV": -0.18}, "change_in_work_of_separation_eV_per_guest": {"r²SCAN": -0.16, "PBEsol": -0.11, "RPBE": -0.07}, "at_this_coverage": {"r²SCAN": {"J_m2": -0.04, "percent_of_the_clean_work": -1.6}}, "agreement": "The methods agree on the sign. In r²SCAN, PBEsol and RPBE it lowers the work of separation of the interface. They span 0.09 eV, or 56% of the largest."}, "with_the_guest_on_the_face_of_the_other_material": {"form": "added, 1.5 Å beyond the outermost plane of the face of TaN", "r²SCAN": {"guest_to_neighbours_A": {"N": [2.19, 2.19, 2.2], "Ta": [2.63]}, "largest_move_of_the_host_A": 0.12, "guest_Bader_charge_e": 0.61, "change_in_work_function_eV": -1.56, "segregation_energy_eV": 1.2}, "change_in_work_of_separation_eV_per_guest": {"r²SCAN": 1.22, "PBEsol": 1.28, "RPBE": 1.25}, "at_this_coverage": {"r²SCAN": {"J_m2": 0.29, "percent_of_the_clean_work": 12.4}}, "agreement": "The methods agree on the sign. In r²SCAN, PBEsol and RPBE it raises the work of this parting, which isn't the easiest. They span 0.06 eV, or 5% of the largest."}, "notes_on_the_results": {"doubts": ["So its faces are metastable, and the value of a guest that disturbs them is unsure by up to about 1.1 eV."]}}, "structure": {"about": "The lowest form at the interface, relaxed in r²SCAN, in Å, from the guest outwards. The interface is normal to z.", "cell": [[7.585, 4.379, 0.0], [-7.585, 4.379, 0.0], [0.0, 0.0, 23.935]], "atoms": "Pd 0.00 0.00 0.00; Cu 1.29 -2.21 -0.09; Cu 1.26 2.22 -0.09; Cu -2.56 -0.02 -0.09; Cu 1.32 -0.70 2.10; Cu -1.27 -0.79 2.10; Cu -0.06 1.49 2.10; Cu 2.58 -0.02 -0.08; Cu -1.31 -2.22 -0.08; Cu -1.27 2.24 -0.08; Cu 1.28 0.74 -2.15; Cu -1.27 0.74 -2.16; Cu 0.00 -1.47 -2.16; Cu 2.52 1.46 1.84; Cu 0.00 -2.91 1.84; Cu -2.53 1.45 1.84; Cu 2.52 -1.46 -2.15; Cu -2.53 -1.46 -2.15; Cu 0.00 2.92 -2.15; N -0.01 0.00 3.62; Cu 2.48 -2.93 2.05; Cu 1.29 3.62 2.05; Cu -3.78 -0.69 2.05; Cu 3.77 -2.19 -0.08; Cu 0.01 4.37 -0.08; Cu -3.79 -2.17 -0.08; Cu 3.83 -0.78 2.05; Cu 3.80 0.73 -2.13; Cu -3.80 0.73 -2.13; Cu 1.26 -0.73 -4.20; Cu 0.00 1.46 -4.20; Cu -1.27 -0.73 -4.20; N 2.52 -1.46 3.61; N -0.01 2.92 3.61; N -2.53 -1.46 3.61; N 2.52 1.46 3.72; N -0.01 -2.92 3.72; N -2.53 1.46 3.72; Cu 5.06 0.00 -0.02; Cu -5.06 0.00 -0.02; Cu 2.53 1.46 -4.20; Cu 0.00 -2.93 -4.20; Cu -2.54 1.46 -4.20; Ta 1.68 0.00 4.88; Ta -0.84 1.46 4.88; Ta -0.85 -1.46 4.88; Cu 4.99 1.45 2.05; Cu 5.05 -1.45 -2.13; Cu -5.05 -1.45 -2.13; Cu 3.79 -0.73 -4.20; Cu 1.26 3.65 -4.20; Cu 2.52 -2.92 -4.20; Cu -1.27 3.65 -4.20; Cu -2.53 -2.92 -4.20; Cu -3.79 -0.73 -4.20; Ta 1.68 2.92 4.87; Ta 1.68 -2.92 4.87; Ta -3.38 -0.01 4.87; N 5.05 0.00 3.61; N -5.06 0.00 3.62; Cu -0.01 0.00 -6.25; N -0.01 0.00 6.37; Ta 4.21 -1.46 4.87; Ta 4.21 1.46 4.87; Cu 6.34 -0.67 2.05; Cu -6.32 0.72 -2.13; Cu 6.32 0.72 -2.13; Cu 2.52 -0.01 -6.27; Cu 1.26 2.19 -6.27; Cu -1.27 2.19 -6.27; Cu -1.27 -2.19 -6.27; Cu 1.26 -2.19 -6.27; Cu -2.54 -0.01 -6.27; N 2.52 -1.46 6.36; N -0.01 2.92 6.36; N 2.52 1.46 6.37; N -2.53 -1.46 6.36; N -0.01 -2.92 6.37; N -2.53 1.46 6.37; Cu 3.78 -2.19 -6.26; Cu -0.01 4.37 -6.27; Cu 3.79 2.19 -6.27; Ta 1.68 0.00 7.78; Ta -0.85 1.46 7.78; Ta -0.85 -1.46 7.78; Cu 5.05 0.00 -6.24; Cu -5.06 0.00 -6.24; N 5.05 0.00 6.36; N -5.06 0.00 6.36; Ta 6.73 -0.01 4.87; Cu 1.24 0.73 -8.31; Cu 0.01 -1.45 -8.31; Cu -1.27 0.71 -8.31; Ta 1.68 2.92 7.78; Ta 1.68 -2.92 7.78; Ta -3.38 0.00 7.78; Cu 2.52 -1.46 -8.37; Cu -0.01 2.92 -8.37; Cu -2.54 -1.46 -8.37; Ta 4.21 1.46 7.78; Ta 4.21 -1.46 7.78; Cu 3.79 0.70 -8.31; Cu -3.82 0.73 -8.31; N -0.01 0.00 9.20; N 2.52 1.46 9.19; N -0.01 -2.92 9.19; N -2.54 1.46 9.19; N 2.52 -1.46 9.20; N -0.01 2.92 9.20; N -2.54 -1.46 9.20; Cu -5.05 -1.45 -8.31; Cu 5.06 -1.45 -8.31; Ta 6.74 0.00 7.78; Cu 6.29 0.73 -8.31; Cu -6.32 0.70 -8.31; N 5.05 0.00 9.20; N -5.06 0.00 9.20; Cu 1.29 -0.69 -10.43; Cu -0.06 1.46 -10.43; Cu -1.25 -0.78 -10.43; Cu 2.52 1.46 -10.22; Cu -0.01 -2.92 -10.22; Cu -2.54 1.46 -10.22; Ta 1.68 -0.01 10.69; Ta -0.84 1.46 10.69; Ta -0.85 -1.46 10.69; Cu 1.28 3.60 -10.43; Cu 2.47 -2.92 -10.43; Cu -3.77 -0.69 -10.43; Cu 3.81 -0.78 -10.43; Ta 1.68 2.92 10.69; Ta 1.68 -2.92 10.69; Ta -3.38 -0.01 10.69; Ta 4.20 -1.46 10.69; Ta 4.21 1.46 10.69; Cu 4.99 1.46 -10.43; N -0.01 0.00 11.95; N 2.52 1.46 11.84; N -0.01 -2.92 11.84; N -2.54 1.46 11.84; Cu 6.34 -0.69 -10.43; N 2.52 -1.46 11.94; N -0.01 2.92 11.94; N -2.54 -1.46 11.94; Ta 6.73 -0.01 10.69; N 5.05 0.00 11.95; N -5.06 0.00 11.95"}, "run_times": ["relaxations with the learned potential PET-MAD, which propose the guest's sites, 3 runs (108 to 147 atoms): 132 to 468 s each on 16 vCPUs (AMD EPYC, Intel Xeon).", "r²SCAN relaxation, 10 runs (108 to 147 atoms): 95 to 1,484 s each on 8 vCPUs (AMD EPYC, Intel Xeon).", "r²SCAN single point, with a search for lower electronic states, in the DFT code, 3 runs (108 to 147 atoms): 36 to 69 s each on one H200.", "PBEsol stresses of the perfect crystal, for its lattice, in the DFT code (1 atoms): 4 s on 16 vCPUs (AMD EPYC).", "PBEsol single point, with a search for lower electronic states, in the DFT code (108 atoms): 315 s on 16 vCPUs (AMD EPYC).", "PBEsol single point, with a search for lower electronic states, in the DFT code, 3 runs (108 to 147 atoms): 22 to 58 s each on one H200.", "RPBE stresses of the perfect crystal, for its lattice, in the DFT code (1 atoms): 5 s on 16 vCPUs (AMD EPYC).", "RPBE single point, with a search for lower electronic states, in the DFT code (108 atoms): 544 s on 16 vCPUs (Intel Xeon).", "RPBE single point, with a search for lower electronic states, in the DFT code, 5 runs (108 to 148 atoms): 30 to 104 s each on one H100.", "r²SCAN single point, with a search for lower electronic states, in the DFT code, 4 runs (147 atoms): 1,408 to 4,744 s each on 16 vCPUs (Intel Xeon).", "PBEsol single point, with a search for lower electronic states, in the DFT code, 4 runs (147 to 148 atoms): 31 to 61 s each on one H100.", "RPBE single point, with a search for lower electronic states, in the DFT code, 2 runs (147 atoms): 35 to 98 s each on one H200.", "r²SCAN relaxation, in which at least one calculation stopped for want of memory: 234 s on 8 vCPUs (AMD EPYC).", "r²SCAN relaxation (147 atoms): 21 s on one H200.", "r²SCAN relaxation, 7 runs (147 to 148 atoms): 18 to 31 s each on one H100.", "r²SCAN single point, with a search for lower electronic states, in the DFT code, 4 runs (147 to 148 atoms): 184 to 230 s each on one H100."]}